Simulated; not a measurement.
{"material": "amorphous SiO₂/largely crystalline HfO₂ with an oxide layer of 75% Y and 25% La", "family": "dipole layers between amorphous silica and largely crystalline hafnia", "design": {"dopant": "Y", "codopant": "La", "share": 25}, "added_cations_1e14_per_cm2": {"La": 1.81, "Y": 5.44}, "method": "Learned potentials made this structure. NEP89 quenched the two films, and PET-MAD relaxed them, and then, with every mass set to 25 u, melted the middle of the stack at 5000 K, held it at 3200 K for 4.5 ps, cooled it to 1400 K in 9 ps and then to 100 K, and relaxed it. r²SCAN at 500 eV (PAW, Γ point, dipole correction) then relaxed it for up to 12 steps, towards 0.12 eV/Å. Atoms tagged 0 stayed where the potentials put them, and those tagged 2 moved as one body. The undoped stacks' and crystalline oxides' values were calculated beforehand in the DFT code, with the same PAW files. A threshold shift is the vacuum step of a blank, which is the same stack with a layer of HfO₂, less this stack's.", "check_against_measurements": "This method missed its check: for six elements, differences between mean shifts were 0.32 V off, where 0.25 was allowed and predicting no change gives 0.44. That supports a large change's direction, and not its size. The other quantities are unchecked. Measured with Y alone, in other stacks: −0.14 V for 0.1 nm of its oxide, and −0.22 V for 0.7 nm (Zheng et al., IEEE Transactions on Electron Devices, 2022).", "limits": "There is no silicon channel, gate metal or fixed charge, and the layer was put at the interface by hand. The potentials have no explicit long-range electrostatics. PET-MAD's energies favour large dipoles more than r²SCAN's do, so it probably exaggerates differences between layers. The slab's free faces can set its gap. The melt's height is fixed by an assumed volume for each oxide, which the added thickness mostly repeats.", "note": "This is one small glass. Its step scatters from glass to glass by 0.6 to 1.2 V, depending on the layer, so only the mean of many is a prediction. A state's shares are as the DFT code divides it among the atoms, and another division would give other shares.", "zero_of_the_shifts": "The blank only adds HfO₂ to HfO₂, which should shift nothing, yet its vacuum step lies 0.26 ± 0.05 V from that of the stack with no layer, for an unknown cause. So the zero of these shifts is unsure by about that much, and those from the blank were mostly more negative than the measured ones.", "threshold_shift_of_all_cells_V": {"mean": -0.357, "standard_error": 0.072, "cells": 128, "mean_from_the_stack_with_no_layer": -0.092}, "r2SCAN": {"vacuum_step_hafnia_less_silica_eV": -1.948, "slab_gap_eV": 3.543, "highest_filled_state_shares": {"O": 0.96, "Si": 0.04, "Hf": 0.0, "Y": 0.0, "La": 0.0}, "lowest_empty_state_shares": {"O": 0.41, "Si": 0.0, "Hf": 0.58, "Y": 0.0, "La": 0.0}, "threshold_shift_V": 0.941, "largest_force_left_eV_per_angstrom": 0.1, "dopants": {"La": {"effective_coordination_number": 5.07, "oxygen_bond_angstrom": 2.383, "share_of_its_oxygens_on_Si": 0.4, "share_of_its_oxygens_on_Hf": 0.5}, "Y": {"effective_coordination_number": 5.07, "oxygen_bond_angstrom": 2.273, "share_of_its_oxygens_on_Si": 0.58, "share_of_its_oxygens_on_Hf": 0.42}}, "Si_O_Si_bridges": 41, "oxygens_on_one_Si": 15, "O_O_bonds": 0}, "structure_from_the_learned_potentials": {"cell_angstrom": [10.5, 10.5, 29.0], "elements": "O Si O Si O O O O O O Si O Si O O O O Si O Si O O O Si O O Si O O O O Si Si Si O O Si O Si O O O O O O O Si Si Si O Si O Si Si O Si O O O O Si O Si Si O O O O O O Si O O Hf O O Hf Hf Hf Hf O Hf O O Hf O Hf Hf Hf Hf O Hf O O O Hf O O Hf Hf O O O O O O O O O O O Hf Hf O O O O O Hf O Hf Hf O Hf Hf O O O Hf O O O O O O O Hf O O O O O O O Y Y Y O O O Y La O O O O O O Y O La O Y O", "tags": "01110011101001001010010001100110000011100011000111010000011110111111101121121222211212222111122112211222212212121121222121121112222112111112121111111111111111111111", "positions_angstrom": [[3.092, 1.121, 7.489], [9.094, 9.807, 16.924], [5.127, 6.383, 9.823], [5.448, 7.962, 10.257], [2.183, 6.984, 5.698], [3.866, 6.94, 7.738], [1.549, 2.284, 9.358], [0.485, 7.01, 10.571], [5.614, 1.961, 12.586], [9.058, 6.115, 8.407], [2.989, 9.79, 10.807], [5.565, 9.463, 7.33], [1.804, 0.98, 8.454], [2.106, 8.783, 11.716], [3.583, 2.873, 5.675], [0.832, 9.074, 6.336], [8.931, 3.006, 14.073], [8.568, 6.41, 6.897], [2.107, 10.303, 9.538], [7.041, 9.083, 7.892], [3.903, 4.361, 7.972], [0.42, 1.182, 11.487], [1.005, 6.893, 8.009], [4.42, 4.039, 6.458], [9.868, 6.897, 6.007], [5.743, 7.935, 11.871], [7.997, 5.473, 11.598], [9.535, 0.22, 5.328], [8.294, 2.97, 7.957], [7.088, 7.392, 14.294], [4.184, 8.95, 10.101], [8.001, 0.454, 5.861], [0.483, 0.132, 6.063], [3.167, 1.306, 5.884], [6.786, 10.088, 5.123], [8.024, 4.979, 6.274], [0.716, 7.939, 11.866], [8.248, 7.016, 11.473], [0.573, 2.57, 10.607], [7.524, 7.674, 7.138], [7.779, 2.079, 5.682], [0.487, 0.898, 7.51], [6.734, 8.692, 9.478], [0.2, 4.617, 9.303], [7.997, 10.326, 7.39], [5.934, 3.531, 6.664], [3.774, 6.914, 6.094], [2.205, 3.838, 12.956], [4.2, 1.343, 13.063], [3.562, 0.441, 11.834], [7.532, 3.424, 6.606], [0.657, 7.126, 13.221], [3.947, 5.738, 8.845], [5.308, 9.598, 5.734], [4.627, 8.132, 5.382], [0.841, 7.464, 6.485], [4.285, 0.281, 5.316], [9.491, 2.84, 10.258], [4.312, 0.635, 14.528], [8.74, 0.727, 16.279], [9.747, 4.389, 13.813], [4.343, 5.45, 5.63], [0.998, 6.054, 9.372], [9.061, 4.196, 9.116], [7.85, 4.598, 10.217], [8.419, 0.499, 12.387], [1.482, 3.572, 11.55], [2.576, 5.701, 9.715], [9.338, 4.781, 12.311], [1.712, 0.873, 5.251], [10.05, 0.236, 12.463], [0.123, 0.367, 13.95], [3.758, 3.011, 21.87], [6.559, 4.753, 18.223], [10.453, 9.98, 17.878], [8.958, 8.258, 23.825], [1.409, 4.731, 18.422], [10.255, 3.006, 23.453], [2.344, 8.259, 22.352], [5.007, 3.007, 23.454], [6.479, 10.007, 22.063], [6.507, 8.203, 18.704], [0.849, 3.938, 13.986], [9.007, 6.506, 21.867], [9.275, 10.001, 19.85], [8.958, 1.26, 23.825], [10.255, 6.506, 23.453], [10.256, 10.006, 23.454], [7.592, 1.257, 22.349], [1.411, 1.257, 18.473], [2.607, 8.244, 20.178], [4.084, 2.967, 19.78], [2.623, 4.737, 20.176], [9.007, 10.006, 21.868], [3.709, 8.26, 23.828], [8.081, 6.581, 15.82], [10.365, 8.262, 19.846], [3.709, 4.764, 23.829], [2.343, 4.76, 22.353], [4.003, 6.463, 19.774], [9.533, 5.5, 14.975], [0.899, 4.757, 23.875], [3.709, 1.26, 23.827], [8.958, 4.759, 23.826], [1.23, 6.509, 22.064], [0.152, 2.946, 18.056], [9.009, 3.007, 21.867], [6.152, 8.256, 23.873], [5.132, 1.225, 19.78], [6.48, 3.006, 22.064], [0.165, 6.404, 18.069], [5.006, 10.006, 23.454], [1.385, 8.127, 18.401], [7.852, 8.233, 20.243], [6.151, 1.257, 23.876], [7.945, 6.665, 18.048], [1.229, 3.007, 22.066], [1.23, 10.009, 22.065], [7.593, 4.757, 22.349], [5.238, 3.05, 17.722], [2.342, 1.258, 22.353], [9.269, 6.442, 19.682], [2.663, 6.494, 18.291], [7.592, 8.258, 22.35], [3.982, 9.992, 19.769], [7.85, 4.866, 20.088], [7.897, 1.198, 20.133], [3.758, 10.008, 21.869], [5.006, 6.506, 23.453], [6.479, 6.507, 22.062], [3.758, 6.51, 21.869], [5.13, 8.282, 20.139], [10.41, 1.187, 19.885], [0.9, 8.257, 23.877], [5.325, 9.738, 17.951], [2.102, 4.52, 16.448], [9.251, 3.015, 19.675], [10.394, 4.713, 19.916], [7.877, 3.132, 18.206], [0.9, 1.256, 23.877], [2.597, 9.989, 18.287], [6.151, 4.756, 23.875], [1.851, 1.371, 16.392], [2.613, 1.213, 20.221], [5.185, 6.379, 13.41], [6.681, 1.284, 18.232], [10.386, 1.844, 15.406], [10.034, 9.14, 11.961], [8.953, 8.455, 16.107], [2.701, 2.894, 18.342], [7.608, 2.619, 12.194], [1.778, 6.461, 15.058], [6.765, 4.901, 12.513], [7.975, 9.752, 18.187], [5.156, 4.674, 19.809], [6.742, 5.201, 16.24], [3.145, 5.114, 13.256], [3.938, 7.489, 14.788], [3.412, 2.877, 16.203], [5.4, 6.605, 18.231], [3.642, 9.442, 15.973], [3.071, 2.547, 13.502], [7.752, 8.664, 12.582], [1.715, 8.327, 16.416]]}, "structure_after_r2SCAN": {"cell_angstrom": [10.5, 10.5, 29.0], "elements": "O Si O Si O O O O O O Si O Si O O O O Si O Si O O O Si O O Si O O O O Si Si Si O O Si O Si O O O O O O O Si Si Si O Si O Si Si O Si O O O O Si O Si Si O O O O O O Si O O Hf O O Hf Hf Hf Hf O Hf O O Hf O Hf Hf Hf Hf O Hf O O O Hf O O Hf Hf O O O O O O O O O O O Hf Hf O O O O O Hf O Hf Hf O Hf Hf O O O Hf O O O O O O O Hf O O O O O O O Y Y Y O O O Y La O O O O O O Y O La O Y O", "tags": "01110011101001001010010001100110000011100011000111010000011110111111101121121222211212222111122112211222212212121121222121121112222112111112121111111111111111111111", "positions_angstrom": [[3.092, 1.121, 7.489], [9.072, 9.606, 16.494], [5.138, 6.369, 9.823], [5.44, 7.97, 10.198], [2.183, 6.984, 5.698], [3.866, 6.94, 7.738], [1.572, 2.301, 9.304], [0.447, 6.956, 10.526], [5.631, 1.949, 12.313], [9.058, 6.115, 8.407], [2.98, 9.718, 10.723], [5.565, 9.463, 7.33], [1.804, 0.98, 8.454], [2.118, 8.711, 11.646], [3.583, 2.873, 5.675], [0.832, 9.074, 6.336], [8.975, 2.903, 13.785], [8.568, 6.41, 6.897], [2.06, 10.284, 9.518], [7.041, 9.083, 7.892], [3.903, 4.361, 7.972], [0.431, 1.217, 11.434], [1.005, 6.893, 8.009], [4.42, 4.039, 6.458], [9.868, 6.897, 6.007], [5.711, 8.01, 11.804], [7.987, 5.469, 11.474], [9.535, 0.22, 5.328], [8.294, 2.97, 7.957], [7.016, 7.294, 14.094], [4.149, 8.9, 9.966], [8.001, 0.454, 5.861], [0.483, 0.132, 6.063], [3.167, 1.306, 5.884], [6.786, 10.088, 5.123], [8.024, 4.979, 6.274], [0.695, 7.916, 11.788], [8.184, 7.018, 11.342], [0.559, 2.579, 10.515], [7.524, 7.674, 7.138], [7.779, 2.079, 5.682], [0.487, 0.898, 7.51], [6.736, 8.709, 9.467], [0.207, 4.58, 9.202], [7.997, 10.326, 7.39], [5.934, 3.531, 6.664], [3.774, 6.914, 6.094], [2.227, 3.806, 12.748], [4.257, 1.341, 12.857], [3.596, 0.336, 11.75], [7.532, 3.424, 6.606], [0.592, 7.118, 13.145], [3.947, 5.738, 8.845], [5.308, 9.598, 5.734], [4.627, 8.132, 5.382], [0.841, 7.464, 6.485], [4.285, 0.281, 5.316], [9.477, 2.833, 10.188], [4.398, 0.763, 14.384], [8.607, 0.549, 15.959], [9.788, 4.287, 13.57], [4.343, 5.45, 5.63], [0.996, 6.019, 9.34], [9.059, 4.203, 9.044], [7.819, 4.572, 10.113], [8.412, 0.468, 12.225], [1.484, 3.631, 11.358], [2.576, 5.7, 9.706], [9.375, 4.827, 12.126], [1.712, 0.873, 5.251], [10.04, 0.22, 12.343], [0.091, 0.282, 13.84], [3.788, 2.696, 21.422], [6.559, 4.439, 17.778], [10.418, 9.81, 17.458], [8.988, 7.943, 23.376], [1.438, 4.431, 18.006], [10.285, 2.692, 23.004], [2.374, 7.944, 21.904], [5.037, 2.692, 23.006], [6.509, 9.692, 21.614], [6.499, 7.922, 18.276], [0.876, 3.852, 13.75], [9.037, 6.191, 21.419], [9.275, 9.733, 19.402], [8.988, 0.945, 23.376], [10.285, 6.191, 23.004], [10.286, 9.691, 23.005], [7.622, 0.942, 21.901], [1.438, 0.955, 18.084], [2.638, 7.923, 19.749], [4.127, 2.663, 19.346], [2.649, 4.456, 19.74], [9.037, 9.691, 21.419], [3.739, 7.945, 23.38], [8.074, 6.386, 15.493], [10.366, 7.993, 19.407], [3.739, 4.449, 23.38], [2.373, 4.445, 21.905], [4.021, 6.166, 19.327], [9.583, 5.32, 14.794], [0.929, 4.442, 23.427], [3.739, 0.945, 23.379], [8.989, 4.444, 23.377], [1.26, 6.194, 21.616], [0.137, 2.614, 17.588], [9.039, 2.692, 21.418], [6.182, 7.941, 23.424], [5.176, 0.934, 19.317], [6.51, 2.692, 21.616], [0.19, 6.112, 17.663], [5.036, 9.691, 23.006], [1.397, 7.831, 18.019], [7.862, 7.929, 19.807], [6.181, 0.942, 23.427], [7.976, 6.431, 17.626], [1.26, 2.692, 21.617], [1.26, 9.694, 21.616], [7.623, 4.442, 21.901], [5.257, 2.773, 17.298], [2.372, 0.944, 21.905], [9.283, 6.152, 19.246], [2.68, 6.201, 17.829], [7.622, 7.943, 21.901], [4.032, 9.712, 19.334], [7.871, 4.569, 19.64], [7.916, 0.904, 19.66], [3.788, 9.694, 21.421], [5.036, 6.192, 23.005], [6.509, 6.192, 21.614], [3.788, 6.195, 21.42], [5.15, 7.99, 19.72], [10.444, 0.912, 19.507], [0.931, 7.943, 23.428], [5.313, 9.458, 17.522], [2.093, 4.197, 16.072], [9.254, 2.709, 19.23], [10.403, 4.391, 19.467], [7.901, 2.851, 17.744], [0.931, 0.942, 23.428], [2.596, 9.702, 17.908], [6.181, 4.441, 23.426], [1.874, 1.08, 16.025], [2.664, 0.909, 19.803], [5.173, 6.316, 13.191], [6.712, 0.988, 17.706], [10.313, 1.795, 15.268], [10.047, 9.138, 11.808], [8.986, 8.287, 15.628], [2.709, 2.599, 17.951], [7.631, 2.582, 11.926], [1.794, 6.261, 14.846], [6.797, 4.858, 12.403], [7.971, 9.436, 17.756], [5.178, 4.377, 19.386], [6.748, 4.952, 15.834], [3.171, 5.068, 13.042], [3.913, 7.403, 14.552], [3.45, 2.568, 15.784], [5.428, 6.301, 17.822], [3.515, 9.358, 15.568], [3.099, 2.51, 13.25], [7.755, 8.664, 12.485], [1.64, 8.158, 16.078]]}, "run_times": ["melt and quench of 2 cells with the learned potential PET-MAD, 64 runs (164 atoms): 2,254 to 5,238 s each on 4 vCPUs (AMD EPYC, Intel Xeon).", "r²SCAN relaxation, 128 runs (164 atoms): 128 to 759 s each on 16 vCPUs (AMD EPYC, Intel Xeon).", "HSE06 single point, 4 runs (164 atoms): 476 to 512 s each on 16 vCPUs (AMD EPYC)."]}